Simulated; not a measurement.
{"material": "amorphous SnO₂", "defect": "P in place of Sn", "method": "These results are calculated by density functional theory, in the hybrid HSE06 unless a key names another functional. The film is modelled by 6 periodic cells, with no surface, which were chosen from 8 for a low energy and a wide gap. First the learned potential PET-MAD-S 1.6 quenched them from the melt at about 60 K/ps, with springs to keep hot anions from pairing. r²SCAN then aged each by keeping whichever of over 100 local disturbances lowered it, and r²SCAN+rVV10 relaxed it to zero stress. Plain r²SCAN then relaxed its atoms once more. Each site is a random Sn atom of a cell. The film only relaxes about the defect, and isn't melted or annealed with it, so an impurity that was there during growth may be bonded otherwise. Our plane-wave PAW DFT code relaxed each charge at fixed volume and spin, first in r²SCAN (500 eV) from distorted starts and from the neighbouring charges' structures, and then in HSE06 (450 eV) from the best of those, at the k-point (¼, ¼, ¼), with Γ too for the band edges. Spin–orbit coupling and zero-point motion are left out. Charged cells have Kumagai and Oba's correction, and vertical levels that of Gake et al., both in our own code, with the film's dielectric constants from perturbation theory in r²SCAN, at Γ in one to three of its cells.", "known_error": "In our tests, mostly on vacancies, H and main-group guests in oxides and nitrides, a site's thermodynamic level in HSE06 moved by 0.05 eV in VASP at the same structures (root mean square), by 0.2 in a cell four times as large, and by 0.2 with 60% more starts, which moved a mean of six sites by 0.1. Most hardly moved, and a few by 1 eV or more. Those starts moved HSE06's vertical levels by 0.4 eV, and formation energies in both HSE06 and r²SCAN by 0.2, apart from two sites in Si₃N₄. Where we compared them, HSE06's gaps of such cells lay from about 1.5 eV under measured ones (SiO₂ and AlN) to about 1 over (Nb₂O₅), so whether a level near an edge is in a real film's gap isn't settled.", "check_against_measurements": "In HSE06, eleven vertical levels in amorphous oxides were 0.9 eV from measured absorption, photoemission and detrapping energies (root mean square), which misses our bar of 0.6, though an absorption also has the attraction that these leave out. The error in a change was 1.2 eV, against 2.1 for predicting none. HSE06's thermodynamic levels in two silicate glasses failed against redox potentials in melts: under 80% of pairs were in order, and changes were worse than predicting none. A melt compensates each charge and these cells don't, and the errors follow the defect's charge, by about 1 eV for each unit.", "definitions": "A level is the Fermi level at which two relaxed charges are equal in energy, whatever barrier lies between them. A vertical level keeps the atoms of its first charge, and has no attraction between electron and hole. Each method's edges are its own highest filled and lowest empty levels of the same cell with nothing added. They can be tail states, and they and the film's own traps can lie on the miscoordinated atoms that a fast quench leaves. U is the level at which a charge gains an electron less that at which it loses one. It is given only at sites where every carrier is on or beside the defect, and the spin on the P changes in both steps with no bond between anions made or broken, so its mean needn't be the difference of the mean levels. A carrier counts as spread if under about half of it lies in a sphere of 15 atoms' volume. So small a cell can't hold a shallow, hydrogen-like state. A state with no unpaired electron is spin-restricted. Each method has its own state of each charge, which is the lowest that it found, except that one with a spread carrier has to be 0.7 eV lower to count, and one with a carrier trapped elsewhere 0.5 eV. Charges that weren't tried can be lower, as the film itself can trap further carriers. A bond is any contact within 0.45 Å of the covalent radii's sum that no third atom bridges at over 80°. Formation energies have the Fermi level at the method's own valence edge, and exchange atoms with black P and grey Sn. They leave out what the glass itself gained, where undoing the defect shows a gain. If the P held all the change, its formal valence would be the charge plus 4. An atom's spin or share is that in its Voronoi cell.", "charges_tried": ["+1", "0", "−1"], "site": "2 of 6", "place_angstrom": [4.94, 5.12, 0.56], "bonds_of_the_Sn_that_was_there_in_r2scan": "O at 2.00, O at 2.00, O at 2.05, O at 2.06, O at 2.07, O at 2.10 Å", "the_host_cells_atoms_by_number_of_bonds_in_r2scan": {"O": {"2": 4, "3": 56, "4": 10}, "Sn": {"5": 3, "6": 23, "7": 9}}, "structure_before_relaxing_made_from_the_r2scan_host": {"lattice_angstrom": [[10.684, 0.079, 0.091], [0.08, 10.885, -0.534], [0.09, -0.547, 10.943]], "positions_angstrom": {"O1": [8.54, 5.95, 9.54], "O2": [9.64, 9.65, 10.54], "O3": [2.0, 9.59, 6.61], "O4": [3.53, 5.63, 8.74], "O5": [5.87, 1.41, 10.62], "O6": [6.85, 0.11, 1.26], "O7": [3.87, 0.98, 1.04], "O8": [8.91, 6.04, 1.43], "O9": [4.25, 3.49, 10.02], "O10": [4.95, 7.93, 4.09], "O11": [1.84, 1.67, 6.07], "O12": [7.99, 8.51, 0.15], "O13": [8.83, 10.23, 6.67], "O14": [2.06, 0.23, 3.37], "O15": [10.3, 2.63, 3.07], "O16": [9.16, 7.64, 7.23], "O17": [1.13, 5.46, -0.35], "O18": [10.37, 3.08, 8.44], "O19": [6.33, 6.54, 7.89], "O20": [7.32, 1.77, 6.34], "O21": [7.61, 7.57, 5.33], "O22": [5.47, 6.43, 10.62], "O23": [8.42, 0.75, 9.79], "O24": [5.09, 8.65, 7.17], "O25": [8.56, 5.65, 3.9], "O26": [0.25, 7.4, 5.25], "O27": [2.28, 2.73, 3.47], "O28": [2.45, 8.67, 4.12], "O29": [8.01, 2.98, 4.08], "O30": [2.71, 10.86, 9.08], "O31": [10.23, 0.19, 2.75], "O32": [5.16, 9.18, 9.87], "O33": [7.83, -0.03, 3.62], "O34": [2.99, 7.88, 9.74], "O35": [8.17, 4.74, 6.55], "O36": [3.17, 7.04, 6.53], "O37": [9.96, 8.47, 2.33], "O38": [4.56, 3.54, 1.83], "O39": [2.04, 3.08, 0.85], "O40": [3.33, 5.92, 1.43], "O41": [6.21, 5.95, 1.94], "O42": [7.56, 8.81, 8.74], "O43": [4.84, 2.38, 5.44], "O44": [2.49, 4.12, 6.51], "O45": [5.7, 3.92, 7.39], "O46": [1.6, 10.46, 0.39], "O47": [0.34, 8.66, 8.39], "O48": [0.48, 5.07, 2.32], "O49": [5.03, 0.73, 3.43], "O50": [10.56, 10.27, 4.71], "O51": [9.55, 3.29, 11.33], "O52": [2.69, 5.81, 3.93], "O53": [1.7, 7.96, 1.78], "O54": [6.39, -0.06, 8.2], "O55": [0.21, 0.35, 8.24], "O56": [5.79, 5.1, 4.61], "O57": [9.85, 1.99, 6.09], "O58": [2.15, 2.53, 8.98], "O59": [0.2, 1.68, 0.08], "O60": [10.86, 7.25, 10.48], "O61": [7.4, 2.97, 1.64], "O62": [6.3, 10.06, 5.16], "O63": [7.15, 8.34, 2.58], "O64": [0.75, 5.83, 7.62], "O65": [4.14, 1.62, 8.04], "O66": [10.81, 4.8, 5.43], "O67": [3.81, -0.05, 5.98], "O68": [7.86, 2.95, 8.66], "O69": [4.33, 9.07, 1.82], "O70": [6.73, 4.84, -0.43], "Sn71": [3.39, 7.47, 2.79], "Sn72": [6.72, -0.47, 10.16], "Sn73": [9.26, 6.26, 5.73], "Sn74": [3.28, 1.38, 4.55], "Sn75": [2.43, 4.4, 2.45], "Sn76": [11.27, 3.11, 10.31], "Sn77": [6.7, 6.65, 3.78], "Sn78": [5.98, 9.79, 3.19], "Sn79": [-0.05, 9.17, 6.4], "Sn80": [3.5, 9.87, 0.16], "Sn81": [9.11, 4.2, 2.53], "Sn82": [7.84, 2.51, 10.61], "Sn83": [1.68, 6.39, 9.24], "Sn84": [3.55, 2.18, -0.57], "Sn85": [7.34, 6.72, 0.41], "Sn86": [6.68, 3.61, 5.5], "Sn87": [8.7, 9.86, 1.45], "Sn88": [0.61, 3.25, 6.6], "Sn89": [1.08, 1.45, 1.98], "Sn90": [4.81, 7.34, 8.83], "Sn91": [10.78, 6.82, 1.3], "Sn92": [2.24, 0.61, 7.71], "Sn93": [7.27, 4.88, 8.37], "Sn94": [0.85, 9.46, 3.05], "Sn95": [3.68, 8.76, 5.74], "Sn96": [0.62, 10.27, 9.58], "Sn97": [3.81, 3.76, 8.0], "Sn98": [8.89, 1.33, 7.81], "Sn99": [5.7, 1.81, 1.82], "Sn100": [1.74, 5.98, 5.78], "Sn101": [5.56, 0.88, 6.69], "Sn102": [9.27, 7.87, 9.33], "Sn103": [7.16, 8.94, 6.75], "Sn104": [9.19, 1.29, 4.32], "P105": [4.94, 5.12, 0.56]}}, "gap_in_hse06_ev": 2.18, "gap_in_r2scan_ev": 1.09, "levels": [{"charges": "+1/0", "above_valence_edge_in_hse06_ev": null, "below_conduction_edge_in_hse06_ev": null, "notes_on_hse06": ["Here there is no value, as a carrier is spread over the cell at charge 0."]}, {"charges": "0/−1", "above_valence_edge_in_hse06_ev": null, "below_conduction_edge_in_hse06_ev": null, "notes_on_hse06": ["Here there is no value, as a carrier is spread over the cell at charge 0 and −1."]}], "states_in_hse06": [{"charge": "+1", "unpaired_electrons": 0, "lowest_of_the_charges_tried_at_fermi_levels": "throughout the gap", "formation_energy_in_r2scan_ev": -2.24, "correction_included_in_hse06_ev": -0.08, "bonds_of_the_added_P": "O at 1.53, O at 1.54, O at 1.55, O at 1.55 Å", "unpaired_electrons_tried_in_either_method": [0], "starts": {"HSE06": 1, "r²SCAN": 7}, "largest_force_ev_per_angstrom": 0.047, "relaxed_positions_of_atoms_that_moved_over_0.15_angstrom": {"O1": [8.01, 5.86, 9.98], "O4": [3.41, 5.6, 8.64], "O5": [5.75, 1.49, 10.67], "O8": [8.77, 6.0, 1.58], "O9": [4.26, 3.66, 10.09], "O10": [5.01, 8.17, 4.18], "O12": [7.81, 8.5, 0.32], "O14": [2.16, 0.24, 3.27], "O15": [10.18, 2.55, 2.94], "O16": [8.94, 6.61, 7.82], "O19": [6.19, 6.73, 7.89], "O20": [7.28, 1.89, 6.56], "O21": [7.76, 7.64, 5.6], "O22": [5.14, 6.13, 10.55], "O23": [8.29, 0.9, 9.77], "O24": [4.99, 8.83, 7.04], "O25": [8.6, 5.73, 4.03], "O26": [0.19, 7.43, 5.56], "O27": [1.89, 2.74, 3.69], "O28": [2.47, 8.53, 3.97], "O32": [5.12, 9.04, 9.76], "O34": [2.82, 7.87, 9.57], "O37": [10.14, 8.43, 2.27], "O38": [4.28, 2.95, 2.77], "O39": [2.13, 2.96, 0.92], "O40": [3.67, 5.43, 1.25], "O41": [5.73, 6.59, 2.29], "O44": [2.56, 4.13, 6.35], "O45": [5.7, 4.11, 7.38], "O47": [0.06, 8.6, 8.32], "O52": [2.82, 5.8, 3.8], "O53": [1.89, 7.68, 1.65], "O56": [5.84, 5.23, 4.72], "O60": [10.71, 7.06, 10.48], "O62": [6.42, 10.23, 5.21], "O63": [7.41, 8.44, 2.86], "O64": [0.84, 5.62, 7.58], "O68": [7.73, 3.29, 8.9], "O69": [4.38, 8.99, 1.69], "O70": [6.13, 4.74, 0.51], "Sn71": [3.66, 7.35, 2.66], "Sn73": [9.32, 6.2, 5.9], "Sn74": [3.4, 1.57, 4.36], "Sn75": [2.56, 4.21, 2.55], "Sn77": [6.8, 6.77, 4.03], "Sn79": [0.0, 9.38, 6.38], "Sn82": [7.68, 2.61, 10.72], "Sn83": [1.56, 6.28, 9.25], "Sn85": [7.05, 6.75, 0.79], "Sn90": [4.49, 7.42, 8.44], "Sn93": [7.35, 5.18, 8.24], "Sn94": [1.0, 9.45, 2.96], "Sn95": [3.62, 8.9, 5.59], "Sn102": [9.07, 7.73, 9.5], "Sn103": [7.07, 9.1, 6.8], "P105": [4.73, 5.27, 0.12]}}, {"charge": "0", "unpaired_electrons": 1, "carriers": "some spread over the cell", "bonds_of_the_added_P": "O at 1.53, O at 1.54, O at 1.55, O at 1.55 Å", "atoms_with_most_spin": [{"atom": "Sn81", "spin": 0.03, "from_the_added_atom_angstrom": 5.1, "bonds": "O at 2.01, O at 2.10, O at 2.13, O at 2.22, O at 2.26, O at 2.27, O at 2.39 Å"}], "unpaired_electrons_tried_in_either_method": [1], "starts": {"HSE06": 2, "r²SCAN": 14}, "largest_force_ev_per_angstrom": 0.035, "relaxed_positions_of_atoms_that_moved_over_0.15_angstrom": {"O1": [8.01, 5.86, 9.99], "O4": [3.41, 5.6, 8.64], "O5": [5.75, 1.49, 10.67], "O8": [8.78, 6.0, 1.58], "O9": [4.28, 3.66, 10.08], "O10": [5.02, 8.17, 4.19], "O12": [7.8, 8.51, 0.32], "O14": [2.16, 0.23, 3.27], "O15": [10.16, 2.54, 2.93], "O16": [8.95, 6.6, 7.82], "O19": [6.2, 6.73, 7.9], "O20": [7.28, 1.88, 6.57], "O21": [7.76, 7.64, 5.61], "O22": [5.15, 6.13, 10.54], "O23": [8.29, 0.89, 9.78], "O24": [5.0, 8.82, 7.04], "O25": [8.59, 5.73, 4.03], "O26": [0.19, 7.43, 5.56], "O27": [1.88, 2.73, 3.67], "O28": [2.48, 8.52, 3.98], "O32": [5.12, 9.04, 9.76], "O34": [2.82, 7.86, 9.57], "O37": [10.14, 8.43, 2.27], "O38": [4.28, 2.96, 2.77], "O39": [2.13, 2.96, 0.9], "O40": [3.67, 5.43, 1.24], "O41": [5.73, 6.58, 2.3], "O44": [2.57, 4.13, 6.33], "O45": [5.69, 4.11, 7.39], "O47": [0.07, 8.59, 8.32], "O52": [2.83, 5.79, 3.8], "O53": [1.9, 7.69, 1.65], "O56": [5.83, 5.23, 4.73], "O60": [10.71, 7.06, 10.47], "O61": [7.35, 2.84, 1.72], "O62": [6.42, 10.22, 5.2], "O63": [7.41, 8.43, 2.86], "O64": [0.84, 5.61, 7.57], "O68": [7.72, 3.28, 8.91], "O69": [4.39, 8.99, 1.7], "O70": [6.13, 4.75, 0.5], "Sn71": [3.67, 7.35, 2.66], "Sn73": [9.32, 6.19, 5.9], "Sn74": [3.38, 1.57, 4.37], "Sn75": [2.55, 4.2, 2.54], "Sn77": [6.79, 6.77, 4.03], "Sn79": [0.0, 9.37, 6.38], "Sn82": [7.68, 2.6, 10.72], "Sn83": [1.56, 6.27, 9.24], "Sn85": [7.06, 6.75, 0.8], "Sn90": [4.49, 7.41, 8.44], "Sn93": [7.35, 5.17, 8.24], "Sn94": [1.0, 9.44, 2.95], "Sn95": [3.63, 8.89, 5.59], "Sn102": [9.07, 7.73, 9.5], "Sn103": [7.07, 9.09, 6.79], "P105": [4.73, 5.27, 0.11]}}, {"charge": "−1", "unpaired_electrons": 0, "carriers": "some spread over the cell", "bonds_of_the_added_P": "O at 1.53, O at 1.54, O at 1.55, O at 1.55 Å", "other_minima": [{"uncorrected_energy_over_this_in_hse06_ev": 0.96, "unpaired_electrons": 2}], "unpaired_electrons_tried_in_either_method": [0, 2], "starts": {"HSE06": 2, "r²SCAN": 31}, "largest_force_ev_per_angstrom": 0.042, "relaxed_positions_of_atoms_that_moved_over_0.15_angstrom": {"O1": [8.01, 5.87, 9.99], "O4": [3.41, 5.6, 8.63], "O8": [8.79, 6.01, 1.58], "O9": [4.29, 3.67, 10.06], "O10": [5.02, 8.17, 4.2], "O12": [7.8, 8.52, 0.32], "O14": [2.17, 0.23, 3.27], "O15": [10.16, 2.54, 2.94], "O16": [8.96, 6.6, 7.83], "O19": [6.21, 6.74, 7.89], "O20": [7.28, 1.89, 6.58], "O21": [7.77, 7.64, 5.61], "O22": [5.16, 6.14, 10.53], "O23": [8.29, 0.89, 9.79], "O24": [5.0, 8.83, 7.05], "O25": [8.59, 5.73, 4.04], "O26": [0.19, 7.43, 5.55], "O27": [1.88, 2.73, 3.66], "O28": [2.48, 8.52, 3.98], "O32": [5.13, 9.04, 9.77], "O34": [2.82, 7.87, 9.57], "O37": [10.14, 8.43, 2.26], "O38": [4.28, 2.98, 2.77], "O39": [2.14, 2.96, 0.89], "O40": [3.68, 5.44, 1.21], "O41": [5.73, 6.58, 2.3], "O44": [2.58, 4.13, 6.32], "O45": [5.7, 4.12, 7.39], "O47": [0.07, 8.59, 8.32], "O52": [2.84, 5.79, 3.8], "O53": [1.9, 7.69, 1.65], "O56": [5.83, 5.23, 4.74], "O60": [10.71, 7.07, 10.47], "O62": [6.43, 10.22, 5.21], "O63": [7.41, 8.42, 2.86], "O64": [0.85, 5.61, 7.56], "O68": [7.72, 3.29, 8.91], "O69": [4.41, 8.99, 1.71], "O70": [6.14, 4.76, 0.5], "Sn71": [3.68, 7.35, 2.66], "Sn73": [9.33, 6.19, 5.89], "Sn74": [3.38, 1.57, 4.38], "Sn75": [2.56, 4.21, 2.53], "Sn77": [6.79, 6.77, 4.04], "Sn79": [0.0, 9.37, 6.38], "Sn82": [7.68, 2.61, 10.73], "Sn83": [1.56, 6.28, 9.23], "Sn85": [7.07, 6.76, 0.81], "Sn90": [4.49, 7.41, 8.45], "Sn93": [7.36, 5.18, 8.24], "Sn94": [1.0, 9.44, 2.95], "Sn95": [3.63, 8.88, 5.6], "Sn102": [9.08, 7.73, 9.5], "Sn103": [7.07, 9.09, 6.8], "P105": [4.74, 5.28, 0.1]}}]}